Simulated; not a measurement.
{"formula": "NaNi2CoF8", "space_group": "Cmmm", "property": "effective masses", "method": {"name": "r²SCAN+U without spin–orbit coupling or phonons, as the bare bands' conductivity masses, averaged over each edge's carriers at 300 K", "program": "The DFT code and BoltzTraP2 26.3.1"}, "notes": ["A carrier's mass is the harmonic mean over directions.", "The distance to the next band is the least at one k-point, among the states within 0.1 eV of the edge.", "The moments are held in their order, which a real crystal may have lost at 300 K. Another order, even of nearly the same energy, can halve or double a heavy mass.", "Values are capped at 50 mₑ. A heavier mass is only rough, and the interpolation's noise can make it far too light.", "These masses can depend strongly on the U, and with the same U two codes differed by a quarter in one of our tests. Real carriers in such a crystal may hop as small polarons, which are left out.", "The remaining notes are on the crystal's structure and ground state.", "In our tests on five chlorides and bromides, the gap in r²SCAN with a U was up to 1.5 eV too narrow. We have tested no fluoride, whose gap may be several eV too narrow.", "r²SCAN+U can choose the wrong magnetic order, or give one to a crystal that really has none."], "caution": "Some of these results are doubtful; see the notes after them.", "values": {"electron_mass_mₑ": 6.1, "electron_masses_by_direction_mₑ": {"along b": 3.4, "along a": 4.9, "along c": "over 50"}, "electron_density_of_states_mass_mₑ": 5.3, "effective_density_of_conduction_states_at_300_K_per_cm3": 3e+20, "distance_to_the_next_conduction_band_of_its_spin_eV": 0.23, "hole_mass_mₑ": 22, "hole_masses_by_direction_mₑ": {"along a": 12, "along b": 20, "along c": "over 50"}, "hole_density_of_states_mass_mₑ": 15, "effective_density_of_valence_states_at_300_K_per_cm3": 1.5e+21, "distance_to_the_next_valence_band_of_its_spin_eV": 0.0}, "structure": {"cell": {"a": 6.668, "b": 6.731, "c": 6.22}, "sites": [["Na", "2a", 0, 0, 0], ["Ni", "4l", 0, 0.5, 0.2501], ["Co", "2d", 0, 0, 0.5], ["F", "4i", 0, 0.3181, 0], ["F", "4j", 0, 0.2972, 0.5], ["F", "8o", 0.2012, 0, 0.285]], "relaxed_in": "r²SCAN+U (U = 2.4 eV on Ni and 2.3 eV on Co)", "starting_structure": "a calculated one from the Alexandria database"}, "ground_state": {"method": "r²SCAN+U", "program": "dft", "energy_above_hull_meV_per_atom": 33, "magnetic_order": "antiferromagnetic"}, "notes_on_the_results": {"notes": ["Electrons: 3.43 mₑ along b, 4.92 along a and over 100000 along c, with a harmonic mean of 6.07. Their density-of-states mass, with all bands and valleys, is 5.26 mₑ. At the edge's own wavevector, the next band of its spin lies 0.33 eV higher. Among the states within 0.1 eV of the edge, that vertical distance falls to about 0.23 eV.", "Holes: 12.1 mₑ along a, 20.4 along b and 140 along c, with a harmonic mean of 21.6. Their density-of-states mass, with all bands and valleys, is 15.1 mₑ. At the edge's own wavevector, the next band of its spin lies 0.04 eV lower. Among the states within 0.1 eV of the edge, that vertical distance falls to zero.", "The gap of these bands, 1.54 eV, is well under HSE06's, 2.67, but HSE06 can overstate the gaps of such compounds, so either may be the nearer.", "The magnetic cell is twice as large as the crystal's primitive cell. That folds the bands, so the next band can be the same one, brought from another wavevector."], "on_the_method": {"known_error": "We have no test on magnets or on bands as narrow as its electrons' and holes', whose masses depend strongly on the functional and the U, and whose real carriers often hop as small polarons."}}, "run_times": {"this_property": ["r²SCAN+U single point with band energies, 4 runs (24 atoms, 128 k-points, spin-polarised): from 17 s (bands at 59 k-points) to 2.0 min (bands at 320 k-points) on 16 vCPUs, summing to 4.8 min.", "BoltzTraP2, band interpolation and Boltzmann transport (24 atoms, 20 bands, 81 irreducible k-points): 9 s on 4 vCPUs (AMD EPYC).", "Together these used 78 vCPU-minutes."]}}